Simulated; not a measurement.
{"material": "amorphous Si₀.₆Ta₀.₄O₁.₆N₀.₄ on monolayer MoTe₂", "family": "amorphous insulators on monolayer channels", "design": {"channel": "MoTe2", "host": "Si", "guest": "Ta", "share": 0.4, "nitrogen": 0.2}, "what": "one periodic stack of amorphous Si₀.₆Ta₀.₄O₁.₆N₀.₄ and monolayer MoTe₂, with two interfaces", "formula": "Mo12Ta20H8N20O84Si30Te24", "method": "A stack is periodic, with one perfect trigonal prismatic sheet of 12 formula units between the two faces of a film of the insulator. The film was melted and quenched alone by the learned potential PET-MAD, with every mass set to 25 u, and four hydrogens on each face, which extra anions balance (two H₂O in an oxide). Restraints kept it within 21 Å, the anions apart, and each hydrogen on an anion near its face. That potential, with D3's dispersion, laid the sheet on the film and set the stack's height. Then r²SCAN+rVV10 relaxed its atoms for up to about eight steps at Γ, and r²SCAN at one other k-point lined up the sheet and the film's middle by the potentials at their atoms. The insulator's edges are medians over 6 cells of the glass alone, which PET-MAD quenched and r²SCAN relaxed. They are from PBE0 with 1/ε∞ of exact exchange, in one snapshot of PET-MAD's zero-point and 300 K vibrations. The sheet is cut from the 2H crystal, as r²SCAN+rVV10 relaxes that. Its edges are the free sheet's in HSE06, each moved as spin–orbit coupling moves r²SCAN's. The code is our DFT code, but for the crystal, the spin–orbit shifts and the glass's ε∞, which are VASP's.", "check_against_measurements": {"summary": "This method failed its check, against 20 barriers for holes by photoemission on MoS₂ and WS₂ of one or more layers. A change of insulator was 1.31 eV off (root mean square), where 0.5 was allowed and predicting no change gives 1.28. The values were 1.0 eV off, and the worst, one each of TiO₂ and ZnO, 2.5 eV. Three changes of channel on silica were 0.95 eV off, against 0.57. Six conduction edges by internal photoemission were from 0.4 eV too low to 1.4 eV too high. These figures are from before hydrogen was tethered to the anions in the melt. The channel's gap, which the barrier for electrons subtracts, is unchecked, as are the density, the permittivity and the bonds.", "properties": {}}, "caveats": ["The barriers rest on the dipoles of the film's faces, which the potential and the assumed amount of hydrogen set, and the standard errors leave that out. The potential feels no long-range field, and nothing keeps a film unpolarised. So a stack's barriers are for the film's middle, between faces whose own can differ by 2 eV. An insulator that is grown on a sheet may meet it quite differently, and its screening of the sheet's gap isn't included.", "A stack has a gap if r²SCAN gives it over 0.3 eV at its one k-point. The others are averaged in, and the mean is unsound if they are the majority.", "By our own rule, a cell is partly crystallised if its cations' strongest Bragg peak is over half a perfect crystal's. Glassy ones have 0.15 to 0.4 of it, and some lie between.", "The hybrid's gaps of these glasses can miss those of real films by about 2 eV either way. Silica's is 9.9 eV against a measured 8.9 (Afanas'ev and Stesmans, 2000).", "The quick quench leaves defects in some films, such as molecules of water, or silicon with under four anions."], "against_photoemission": "This very pair wasn't compared. In the check's SiO₂ on multilayer MoTe₂, the insulator's conduction edge over the channel's valence edge is 0.28 eV below one group's measured value. Nitrogen moves the valence edge, and this design may miss by another amount.", "this_stack": {"electron_barrier_ev": 0.878, "hole_barrier_ev": 3.217, "r2scan_gap_at_one_k_point_ev": 1.289}, "mean_of_all_stacks": {"electron_barrier_ev": 0.957, "hole_barrier_ev": 3.138, "percent_with_a_gap": 93.75}, "partly_crystallised": false, "strongest_bragg_peak_of_the_cations": 0.14, "closest_pair_across_without_hydrogen": {"atoms": "Te–O", "angstrom": 2.96}, "hydrogens_on_no_anion": 0, "oxygens_with_two_or_more_hydrogens": 0, "silicons_with_under_four_anions": 1, "quench_ps": 14.1, "structure_from_learned_potential": {"lattice_angstrom": [[12.271, 0.0, 0.0], [-6.135, 10.627, 0.0], [0.0, 0.0, 27.052]], "sites_fractional": [["Mo", 0.1672, 0.6566, 0.0609], ["Te", 0.8335, 0.3236, 0.9945], ["Te", 0.8349, 0.3226, 0.1274], ["Mo", 0.3347, 0.989, 0.0605], ["Te", 0.0002, 0.6556, 0.9948], ["Te", 0.0015, 0.6571, 0.1281], ["Mo", 0.1679, 0.1557, 0.0598], ["Te", 0.8321, 0.821, 0.9961], ["Te", 0.8345, 0.8241, 0.1276], ["Mo", 0.3342, 0.4893, 0.0605], ["Te", 0.0004, 0.1557, 0.9935], ["Te", 0.0025, 0.1577, 0.1256], ["Mo", 0.5004, 0.8222, 0.0607], ["Te", 0.1678, 0.4903, 0.9938], ["Te", 0.1671, 0.4893, 0.1267], ["Mo", 0.4987, 0.3204, 0.0622], ["Te", 0.1666, 0.9871, 0.9943], ["Te", 0.1694, 0.9904, 0.1266], ["Mo", 0.6654, 0.6555, 0.0625], ["Te", 0.3358, 0.3225, 0.9938], ["Te", 0.3318, 0.3218, 0.1274], ["Mo", 0.8337, 0.9905, 0.0607], ["Te", 0.5014, 0.6558, 0.9942], ["Te", 0.4984, 0.6555, 0.1278], ["Mo", 0.6675, 0.1564, 0.0611], ["Te", 0.3339, 0.822, 0.994], ["Te", 0.3341, 0.8226, 0.1271], ["Mo", 0.8348, 0.4897, 0.0621], ["Te", 0.5008, 0.1564, 0.9946], ["Te", 0.5003, 0.1545, 0.128], ["Mo", 0.0012, 0.8226, 0.0614], ["Te", 0.6654, 0.4872, 0.9977], ["Te", 0.6663, 0.4882, 0.1286], ["Mo", 0.0008, 0.3235, 0.0599], ["Te", 0.6668, 0.9896, 0.9944], ["Te", 0.6667, 0.9886, 0.1274], ["Ta", 0.6396, 0.9402, 0.4662], ["Ta", 0.8552, 0.7482, 0.8514], ["O", 0.0407, 0.0329, 0.2269], ["O", 0.3477, 0.5712, 0.4014], ["O", 0.6051, 0.4114, 0.4275], ["O", 0.0102, 0.8797, 0.5189], ["O", 0.9421, 0.9262, 0.8791], ["O", 0.3513, 0.2699, 0.7923], ["O", 0.215, 0.3263, 0.4353], ["O", 0.5294, 0.0465, 0.2653], ["O", 0.6807, 0.9257, 0.2876], ["Si", 0.7266, 0.7464, 0.6667], ["Si", 0.688, 0.9792, 0.6584], ["O", 0.0142, 0.8186, 0.823], ["Si", 0.2857, 0.9492, 0.6161], ["Si", 0.5925, 0.9999, 0.5614], ["N", 0.5346, 0.7452, 0.4629], ["Ta", 0.7034, 0.0902, 0.2756], ["O", 0.1506, 0.3652, 0.7772], ["O", 0.234, 0.2801, 0.3322], ["O", 0.436, 0.7333, 0.8447], ["O", 0.7499, 0.1506, 0.3378], ["O", 0.9402, 0.5928, 0.3333], ["O", 0.7402, 0.2733, 0.2552], ["O", 0.2784, 0.202, 0.6952], ["O", 0.4388, 0.678, 0.5636], ["Si", 0.5002, 0.6718, 0.4057], ["O", 0.9395, 0.8175, 0.4307], ["O", 0.0673, 0.2029, 0.6816], ["Si", 0.0315, 0.632, 0.5615], ["O", 0.2863, 0.4159, 0.6961], ["Si", 0.5935, 0.3185, 0.7533], ["Si", 0.3175, 0.1661, 0.7471], ["N", 0.5221, 0.953, 0.4212], ["O", 0.2002, 0.0368, 0.768], ["O", 0.3802, 0.2463, 0.4603], ["O", 0.3352, 0.0873, 0.5905], ["Ta", 0.9873, 0.8598, 0.5907], ["N", 0.1471, 0.0965, 0.4229], ["Ta", 0.1113, 0.9212, 0.4152], ["Si", 0.6288, 0.7803, 0.3066], ["Ta", 0.2994, 0.8537, 0.5052], ["Ta", 0.8358, 0.6555, 0.3014], ["Ta", 0.7434, 0.0874, 0.7616], ["O", 0.3284, 0.8803, 0.5754], ["N", 0.5826, 0.9089, 0.6105], ["O", 0.3409, 0.5158, 0.4939], ["O", 0.078, 0.0397, 0.5972], ["O", 0.1326, 0.7465, 0.5257], ["O", 0.9335, 0.6791, 0.5769], ["N", 0.7382, 0.5079, 0.2639], ["Si", 0.2185, 0.4714, 0.7333], ["O", 0.9013, 0.3306, 0.4583], ["O", 0.7847, 0.5945, 0.3849], ["Si", 0.123, 0.1737, 0.5715], ["O", 0.1286, 0.4883, 0.6932], ["O", 0.862, 0.8147, 0.6405], ["O", 0.2201, 0.2819, 0.6098], ["N", 0.6882, 0.2993, 0.7132], ["O", 0.0836, 0.5958, 0.6107], ["O", 0.2495, 0.3458, 0.8659], ["N", 0.7738, 0.1895, 0.8184], ["O", 0.6367, 0.3133, 0.8094], ["Si", 0.2363, 0.216, 0.4628], ["N", 0.7702, 0.3598, 0.382], ["Si", 0.318, 0.8184, 0.6971], ["O", 0.1674, 0.7189, 0.6929], ["Ta", 0.5005, 0.7345, 0.6267], ["O", 0.5242, 0.2668, 0.2655], ["O", 0.9289, 0.4989, 0.6869], ["O", 0.9983, 0.2632, 0.3737], ["O", 0.7646, 0.0906, 0.4297], ["Si", 0.8493, 0.0453, 0.5691], ["Si", 0.4859, 0.1813, 0.5858], ["O", 0.5676, 0.5879, 0.4013], ["N", 0.738, 0.7707, 0.8142], ["O", 0.8738, 0.4212, 0.7785], ["N", 0.8523, 0.1399, 0.2338], ["Si", 0.2157, 0.278, 0.6703], ["O", 0.5647, 0.4031, 0.8833], ["O", 0.7952, 0.4108, 0.8725], ["Si", 0.8703, 0.5209, 0.3832], ["N", 0.4844, 0.5341, 0.8262], ["O", 0.2631, 0.0422, 0.2728], ["N", 0.9679, 0.7917, 0.2664], ["O", 0.7486, 0.5717, 0.8178], ["O", 0.0742, 0.1433, 0.8199], ["Ta", 0.6311, 0.6088, 0.7711], ["O", 0.5752, 0.2048, 0.4498], ["Ta", 0.4096, 0.3711, 0.8482], ["Si", 0.6162, 0.2985, 0.3997], ["O", 0.1331, 0.4895, 0.4513], ["O", 0.529, 0.6949, 0.2637], ["Ta", 0.8438, 0.2392, 0.3976], ["O", 0.5683, 0.11, 0.5806], ["O", 0.5722, 0.4384, 0.7486], ["N", 0.4585, 0.1737, 0.7418], ["O", 0.7395, 0.6778, 0.7145], ["O", 0.365, 0.9535, 0.3427], ["O", 0.3112, 0.71, 0.4918], ["O", 0.3938, 0.0494, 0.4943], ["N", 0.6329, 0.047, 0.6981], ["O", 0.501, 0.9168, 0.5162], ["Si", 0.7769, 0.327, 0.8209], ["N", 0.7293, 0.0369, 0.5326], ["O", 0.7842, 0.9063, 0.457], ["Ta", 0.0798, 0.9594, 0.283], ["Ta", 0.4277, 0.0989, 0.2993], ["O", 0.3834, 0.7381, 0.6702], ["O", 0.9891, 0.164, 0.5559], ["O", 0.1158, 0.9041, 0.3494], ["Si", 0.6705, 0.5619, 0.4249], ["Si", 0.2552, 0.4757, 0.444], ["Si", 0.6738, 0.3549, 0.2611], ["Si", 0.7153, 0.4845, 0.8697], ["Ta", 0.4544, 0.7629, 0.7809], ["Si", 0.4669, 0.2, 0.4877], ["N", 0.8337, 0.0699, 0.6331], ["N", 0.3658, 0.9617, 0.669], ["Si", 0.8495, 0.3698, 0.7204], ["Ta", 0.1098, 0.0101, 0.8284], ["O", 0.9665, 0.5587, 0.4295], ["O", 0.3701, 0.8471, 0.7531], ["O", 0.5297, 0.2443, 0.6386], ["O", 0.8409, 0.9047, 0.555], ["O", 0.6032, 0.6553, 0.6322], ["Ta", 0.5354, 0.1329, 0.6875], ["Ta", 0.4212, 0.0171, 0.4071], ["O", 0.3065, 0.6014, 0.7599], ["Si", 0.0002, 0.4769, 0.4682], ["Ta", 0.8477, 0.8179, 0.4878], ["N", 0.4989, 0.1864, 0.3635], ["O", 0.5386, 0.6793, 0.7484], ["O", 0.5562, 0.7677, 0.3594], ["Ta", 0.1031, 0.1851, 0.3674], ["O", 0.8606, 0.0434, 0.7318], ["O", 0.9856, 0.512, 0.5241], ["Si", 0.0765, 0.5767, 0.671], ["O", 0.0184, 0.3028, 0.8631], ["O", 0.1338, 0.872, 0.6201], ["Si", 0.1215, 0.2926, 0.8298], ["Si", 0.9208, 0.1546, 0.6873], ["O", 0.0161, 0.0431, 0.3265], ["O", 0.794, 0.6183, 0.9025], ["O", 0.7297, 0.6423, 0.476], ["Si", 0.414, 0.6673, 0.504], ["N", 0.8769, 0.2495, 0.7134], ["O", 0.2288, 0.0675, 0.8725], ["N", 0.2434, 0.8935, 0.4382], ["O", 0.6692, 0.8428, 0.6792], ["O", 0.1978, 0.198, 0.5197], ["O", 0.5181, 0.2744, 0.539], ["O", 0.7328, 0.7354, 0.3134], ["O", 0.6227, 0.9213, 0.7834], ["H", 0.4954, 0.6056, 0.2659], ["H", 0.9054, 0.2293, 0.2217], ["H", 0.9029, 0.0949, 0.2339], ["H", 0.982, 0.9742, 0.2031], ["H", 0.9041, 0.9736, 0.891], ["H", 0.9322, 0.2586, 0.8494], ["H", 0.725, 0.8454, 0.8076], ["H", 0.4571, 0.5974, 0.8385]]}, "structure_after_r2scan": {"lattice_angstrom": [[12.271, 0.0, 0.0], [-6.135, 10.627, 0.0], [0.0, 0.0, 27.052]], "sites_fractional": [["Mo", 0.1746, 0.6387, 0.0561], ["Te", 0.8398, 0.3041, 0.9888], ["Te", 0.8422, 0.3028, 0.1227], ["Mo", 0.3428, 0.9686, 0.056], ["Te", 0.007, 0.6357, 0.9897], ["Te", 0.009, 0.6373, 0.124], ["Mo", 0.1733, 0.1373, 0.0547], ["Te", 0.8382, 0.8031, 0.9918], ["Te", 0.8408, 0.8052, 0.1235], ["Mo", 0.3423, 0.4692, 0.0554], ["Te", 0.0063, 0.1369, 0.9881], ["Te", 0.0089, 0.1401, 0.121], ["Mo", 0.5049, 0.8, 0.0559], ["Te", 0.1749, 0.4717, 0.9891], ["Te", 0.174, 0.4696, 0.1212], ["Mo", 0.5018, 0.2969, 0.0574], ["Te", 0.1727, 0.9662, 0.9902], ["Te", 0.1748, 0.9703, 0.1214], ["Mo", 0.6718, 0.6368, 0.0578], ["Te", 0.342, 0.3028, 0.9884], ["Te", 0.337, 0.3012, 0.1228], ["Mo", 0.8413, 0.9722, 0.0562], ["Te", 0.5087, 0.6357, 0.9889], ["Te", 0.5042, 0.6347, 0.1235], ["Mo", 0.6733, 0.1386, 0.0562], ["Te", 0.3409, 0.8025, 0.9886], ["Te", 0.3409, 0.8024, 0.1231], ["Mo", 0.8443, 0.4698, 0.0575], ["Te", 0.5066, 0.1359, 0.9891], ["Te", 0.5061, 0.134, 0.1238], ["Mo", 0.0052, 0.8004, 0.0568], ["Te", 0.6722, 0.4657, 0.9948], ["Te", 0.6722, 0.4661, 0.1233], ["Mo", 0.0062, 0.303, 0.0547], ["Te", 0.6728, 0.9703, 0.99], ["Te", 0.6719, 0.9694, 0.122], ["Ta", 0.6384, 0.9444, 0.4679], ["Ta", 0.8518, 0.758, 0.8594], ["O", 0.0414, 0.0345, 0.2276], ["O", 0.3472, 0.5774, 0.4027], ["O", 0.6004, 0.4114, 0.4291], ["O", 0.0079, 0.8846, 0.518], ["O", 0.9332, 0.9436, 0.8778], ["O", 0.3533, 0.2741, 0.7948], ["O", 0.2152, 0.3318, 0.4358], ["O", 0.5318, 0.0531, 0.2632], ["O", 0.6817, 0.9318, 0.2892], ["Si", 0.7257, 0.7483, 0.6688], ["Si", 0.6873, 0.9832, 0.6594], ["O", 0.0104, 0.8271, 0.8312], ["Si", 0.284, 0.9535, 0.6171], ["Si", 0.593, 0.0049, 0.5634], ["N", 0.5351, 0.7484, 0.4646], ["Ta", 0.7054, 0.0959, 0.2755], ["O", 0.1451, 0.3737, 0.7774], ["O", 0.2324, 0.2747, 0.3333], ["O", 0.434, 0.735, 0.8459], ["O", 0.7448, 0.1535, 0.3387], ["O", 0.936, 0.5938, 0.3346], ["O", 0.7412, 0.279, 0.2555], ["O", 0.2753, 0.204, 0.6983], ["O", 0.4428, 0.684, 0.565], ["Si", 0.5, 0.6767, 0.407], ["O", 0.9323, 0.8188, 0.4302], ["O", 0.0664, 0.2065, 0.6832], ["Si", 0.033, 0.6392, 0.5609], ["O", 0.2855, 0.4199, 0.6977], ["Si", 0.592, 0.3231, 0.7544], ["Si", 0.3165, 0.1686, 0.7502], ["N", 0.512, 0.951, 0.4253], ["O", 0.199, 0.0399, 0.7715], ["O", 0.3736, 0.242, 0.46], ["O", 0.3337, 0.0927, 0.5926], ["Ta", 0.9854, 0.8639, 0.5906], ["N", 0.137, 0.099, 0.4252], ["Ta", 0.107, 0.9262, 0.4177], ["Si", 0.6301, 0.7864, 0.3083], ["Ta", 0.3032, 0.8614, 0.506], ["Ta", 0.8348, 0.659, 0.3028], ["Ta", 0.742, 0.0925, 0.7623], ["O", 0.3261, 0.8834, 0.5764], ["N", 0.5823, 0.9124, 0.6117], ["O", 0.3395, 0.5201, 0.4951], ["O", 0.0789, 0.0438, 0.5972], ["O", 0.1337, 0.7537, 0.525], ["O", 0.9326, 0.6847, 0.575], ["N", 0.7378, 0.5147, 0.2644], ["Si", 0.2174, 0.4777, 0.7335], ["O", 0.8992, 0.3327, 0.459], ["O", 0.7791, 0.5944, 0.386], ["Si", 0.124, 0.1793, 0.5729], ["O", 0.1296, 0.4941, 0.692], ["O", 0.8592, 0.8158, 0.6405], ["O", 0.2204, 0.2855, 0.6119], ["N", 0.6865, 0.3016, 0.7145], ["O", 0.0836, 0.6039, 0.6108], ["O", 0.2446, 0.3545, 0.8657], ["N", 0.7747, 0.1961, 0.8184], ["O", 0.6368, 0.3176, 0.81], ["Si", 0.2323, 0.2196, 0.4636], ["N", 0.7647, 0.361, 0.3836], ["Si", 0.3165, 0.8226, 0.6985], ["O", 0.1657, 0.723, 0.6942], ["Ta", 0.5013, 0.7383, 0.6288], ["O", 0.5255, 0.2728, 0.2651], ["O", 0.928, 0.5025, 0.6868], ["O", 0.9942, 0.265, 0.3744], ["O", 0.7573, 0.0932, 0.4307], ["Si", 0.8496, 0.0497, 0.5705], ["Si", 0.4846, 0.1863, 0.5865], ["O", 0.5634, 0.5889, 0.402], ["N", 0.7332, 0.773, 0.8185], ["O", 0.8731, 0.4271, 0.7785], ["N", 0.8589, 0.1482, 0.2371], ["Si", 0.2153, 0.2813, 0.6726], ["O", 0.5631, 0.4037, 0.8839], ["O", 0.7964, 0.416, 0.8728], ["Si", 0.8654, 0.5218, 0.3845], ["N", 0.4809, 0.5323, 0.8276], ["O", 0.2628, 0.0449, 0.273], ["N", 0.9708, 0.7959, 0.2694], ["O", 0.7466, 0.5801, 0.8216], ["O", 0.0715, 0.1525, 0.8174], ["Ta", 0.6313, 0.6146, 0.7746], ["O", 0.5648, 0.2011, 0.4493], ["Ta", 0.4035, 0.3706, 0.8522], ["Si", 0.6089, 0.2983, 0.4], ["O", 0.1317, 0.493, 0.4518], ["O", 0.5278, 0.6999, 0.2667], ["Ta", 0.8395, 0.2411, 0.3981], ["O", 0.5674, 0.114, 0.5832], ["O", 0.5744, 0.4449, 0.7499], ["N", 0.4579, 0.1779, 0.7429], ["O", 0.7412, 0.685, 0.7175], ["O", 0.37, 0.9561, 0.3399], ["O", 0.3116, 0.7146, 0.4934], ["O", 0.3898, 0.0529, 0.5022], ["N", 0.6311, 0.0512, 0.6985], ["O", 0.5019, 0.9219, 0.518], ["Si", 0.7773, 0.3337, 0.8215], ["N", 0.7295, 0.0422, 0.5342], ["O", 0.7834, 0.9125, 0.4577], ["Ta", 0.0797, 0.9645, 0.2837], ["Ta", 0.4291, 0.1043, 0.2964], ["O", 0.3822, 0.7433, 0.6709], ["O", 0.9897, 0.1692, 0.5577], ["O", 0.1206, 0.9163, 0.3522], ["Si", 0.6653, 0.5622, 0.4261], ["Si", 0.2548, 0.4807, 0.445], ["Si", 0.6754, 0.3616, 0.2601], ["Si", 0.7144, 0.488, 0.872], ["Ta", 0.4538, 0.768, 0.7826], ["Si", 0.4613, 0.1992, 0.4889], ["N", 0.8332, 0.0733, 0.6341], ["N", 0.3635, 0.9656, 0.67], ["Si", 0.8488, 0.3742, 0.7209], ["Ta", 0.1049, 0.0196, 0.831], ["O", 0.9628, 0.5608, 0.4304], ["O", 0.3688, 0.8523, 0.7543], ["O", 0.5286, 0.2504, 0.6392], ["O", 0.8406, 0.909, 0.5558], ["O", 0.6008, 0.6559, 0.6352], ["Ta", 0.5346, 0.1379, 0.6879], ["Ta", 0.4164, 0.0164, 0.404], ["O", 0.3067, 0.6082, 0.7595], ["Si", 0.9983, 0.4792, 0.4687], ["Ta", 0.8439, 0.8203, 0.4877], ["N", 0.4949, 0.1883, 0.3623], ["O", 0.5399, 0.6865, 0.7513], ["O", 0.5599, 0.7754, 0.3618], ["Ta", 0.0977, 0.1859, 0.3677], ["O", 0.8572, 0.0463, 0.7321], ["O", 0.9863, 0.5173, 0.5245], ["Si", 0.0757, 0.582, 0.6712], ["O", 0.0124, 0.3064, 0.8634], ["O", 0.1316, 0.8753, 0.6203], ["Si", 0.1175, 0.3005, 0.8299], ["Si", 0.9203, 0.1589, 0.6883], ["O", 0.0092, 0.0426, 0.3278], ["O", 0.7939, 0.6187, 0.9057], ["O", 0.7253, 0.6434, 0.4768], ["Si", 0.4141, 0.6717, 0.5057], ["N", 0.8764, 0.2541, 0.7138], ["O", 0.224, 0.0881, 0.8749], ["N", 0.2452, 0.906, 0.4394], ["O", 0.6682, 0.846, 0.6796], ["O", 0.1995, 0.2079, 0.5211], ["O", 0.5175, 0.2787, 0.5393], ["O", 0.7346, 0.7423, 0.3153], ["O", 0.6211, 0.9278, 0.7844], ["H", 0.5042, 0.6127, 0.2647], ["H", 0.9035, 0.2307, 0.2185], ["H", 0.9091, 0.1029, 0.236], ["H", 0.9853, 0.9782, 0.2025], ["H", 0.8987, 0.9942, 0.8897], ["H", 0.926, 0.2593, 0.8499], ["H", 0.7319, 0.8529, 0.8091], ["H", 0.4497, 0.5935, 0.8385]]}, "definitions": "The barrier for holes is the channel's valence edge less the insulator's, and that for electrons is the insulator's conduction edge less the channel's. By our own rule, the glass's valence edge passes over one filled level for every 20 anions, which in oxides usually puts it 0.2 to 0.7 eV under the highest, and with nitrogen can put it further. Its conduction edge passes over up to as many empty levels that are spread over fewer than ten atoms.", "run_times": ["r²SCAN and HSE06 on the channel in our DFT code, 2 runs (3 to 12 atoms): 17 to 235 s each on 16 vCPUs (AMD EPYC, Intel Xeon).", "melt, quench and vibrations of the glass with PET-MAD, 6 runs (105 atoms): 845 to 952 s each on 4 vCPUs (Intel Xeon).", "r²SCAN relaxation of the glass in our DFT code, 6 runs (105 atoms): 141 to 367 s each on 16 vCPUs (AMD EPYC, Intel Xeon).", "levels of the glass in our DFT code, once with HSE06 and twice with dielectric-dependent PBE0, 6 runs (105 atoms): 187 to 433 s each on 16 vCPUs (AMD EPYC, Intel Xeon).", "melt and quench of the film with PET-MAD, 16 runs (162 atoms): 2,442 to 3,248 s each on 4 vCPUs (AMD EPYC).", "relaxation of the sheet on the film with PET-MAD and D3, 16 runs (198 atoms): 333 to 951 s each on 4 vCPUs (AMD EPYC, Intel Xeon).", "r²SCAN+rVV10 relaxation of the stack in our DFT code, 16 runs (198 atoms): 106 to 210 s each on 16 vCPUs (AMD EPYC, Intel Xeon)."]}